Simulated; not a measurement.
{"formula": "FeP2", "space_group": "Pnnm", "property": "band gap", "method": {"name": "HSE06, without phonons or spin–orbit coupling, but for the values that name the coupling", "program": "dft", "known_error": "In our tests on eight compounds of Cr, Fe, Co or Ni without moments, HSE06's gap was always wider than the measured one, by 0.5 to 2.3 eV, about as much as it lay above plain r²SCAN's."}, "notes": ["If this gap lies between the filled and the empty d levels of Fe, HSE06 may overstate it, since in pyrite it sets such levels over 1 eV farther apart than GW does (Zhang and Jiang, 2021, Front. Chem. 9, 747972).", "HSE06's band edges were sought on its k-mesh, at points where the ground state's bands lie at or near their edges, and where its own levels pointed to a narrower gap. So a place that symmetry doesn't fix is usually taken from those bands, and is only rough.", "Coordinates of k are in the reciprocal axes of the conventional cell."], "structure": {"cell": {"a": 4.928, "b": 5.633, "c": 2.718}, "sites": [["Fe", "2a", 0, 0, 0], ["P", "4g", 0.1713, 0.3692, 0]], "relaxed_in": "r²SCAN", "starting_structure": "a calculated one from the Materials Project"}, "values": {"band_gap_eV": 1.57, "gap_type": "indirect", "valence_top_at": "zone-boundary point k = (0, 0.5, 0.5)", "conduction_bottom_at": "near k = (0, 0, 0.27)", "least_direct_gap_eV": 2.05, "least_direct_gap_at": "zone-boundary point k = (0, 0.5, 0.5)", "band_gap_with_spin_orbit_eV": 1.55}, "measured": ["The measured band gap is 0.37 eV, at an unstated temperature, taken here to be of the form with space group Pnnm (quoted by Wu et al., Journal of Physics: Condensed Matter, 2009).", "A measured gap includes the effects of vibrations and of spin–orbit coupling, which usually narrow it, and an optical one is lower again by the exciton's binding. Where the gap is indirect, a value that isn't said to be direct or indirect may be the lowest direct gap.", "Measured: band gap 0.4 eV (C18)."], "ground_state": {"method": "r²SCAN", "program": "dft", "energy_above_hull_meV_per_atom": 0, "band_gap_eV": 0.67, "magnetic_order": "none"}, "notes_on_the_results": {"notes": ["The gap with spin–orbit coupling is HSE06's, less the 0.02 eV that the coupling takes from the gap in r²SCAN on this structure."]}, "run_times": {"this_property": ["HSE06 single point with band energies (6 atoms, 250 k-points, bands at 5 k-points): 53 s on 16 vCPUs (Intel Xeon).", "r²SCAN+SOC single point with band energies (6 atoms, 200 k-points, with a search for the band edges): 40 s on 16 vCPUs (AMD EPYC).", "Together these used 25 vCPU-minutes.", "Of these, the runs added for a study of the band edges with spin–orbit coupling used 11 vCPU-minutes."]}}